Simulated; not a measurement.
{"formula": "KPt2S3", "space_group": "R-3m", "property": "Bader charges", "method": {"name": "r²SCAN, with Bader's analysis of the density", "program": "our DFT code", "known_error": "In our tests on over 100 crystals, our DFT code's and VASP's mean charges of an element differed by 0.01 e in the median, and by about 0.3 e at most, in perchlorates, where our DFT code's match a calculation with all the electrons."}, "notes": ["Sites are numbered by element in the order of the structure's list, and are given only where an element's atoms differ by 0.05 e or more.", "A Bader charge is not an oxidation state: in a salt it's usually smaller, and in an alloy it also counts how the atoms share the space.", "Our own script averages the atoms' charges, and gives any maximum of the density on a bond between two like atoms of a non-metal or metalloid to those atoms.", "The values leave out spin–orbit coupling.", "The remaining notes are on the crystal's structure and ground state.", "The gap in r²SCAN is typically 20 to 30% too narrow, by our tests."], "values": {"mean_charges_e": {"K": 0.84, "Pt": 0.26, "S": -0.46}, "charges_of_unlike_sites_e": {"Pt1": 0.49, "Pt2": 0.19}, "mean_basin_volumes_Å3": {"K": 22.5, "Pt": 20.0, "S": 25.4}}, "structure": {"cell": {"a": 7.087, "c": 19.208}, "sites": [["K", "6c", 0, 0, 0.194], ["Pt", "3a", 0, 0, 0], ["Pt", "9e", 0.5, 0, 0], ["S", "18h", 0.1704, 0.8296, 0.0613]], "relaxed_in": "r²SCAN", "starting_structure": "a measured one from the Crystallography Open Database"}, "ground_state": {"method": "r²SCAN", "program": "our DFT code", "energy_above_hull_meV_per_atom": 0, "magnetic_order": "none"}, "run_times": {"this_property": ["Our DFT code, r²SCAN single point with Bader charges (12 atoms, 162 k-points): 16 s on 4 vCPUs (AMD EPYC)."]}}